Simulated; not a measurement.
{"formula": "C12H8ClN3OS", "space_group": "P-1", "property": "electric field gradients and quadrupole couplings", "method": {"name": "r²SCAN+rVV10", "program": "dft", "known_error": "In our tests on 74 crystals, 83 quadrupole couplings of various elements lay typically 10% from the measured ones, and within 25% four times in five, though small ones can be far off."}, "notes": ["The gradients are for atoms at rest. Vzz is the tensor's principal value of largest size. A coupling is the size of eQVzz/h, for the isotope's tabulated quadrupole moment Q (Stone, IAEA, INDC(NDS)-0833, 2021). A site's number counts its element's sites in the structure's order.", "Our tests had no ²H, and no ¹⁴N in a molecule. Where water or a CH₃, NH₃ or NH₄ group turns, a measured coupling is an average, and can be far smaller.", "The remaining notes are on the crystal's structure and ground state.", "In a crystal of molecules, the gap in r²SCAN+rVV10 was typically 35 to 45% narrower than by G₀W₀ in our tests."], "caution": "Some of these results are doubtful; see the notes after them.", "values": {"sites": {"C1": {"Vzz_1e21_V_per_m2": 2.21, "asymmetry": 0.34}, "C2": {"Vzz_1e21_V_per_m2": -1.89, "asymmetry": 0.34}, "C3": {"Vzz_1e21_V_per_m2": 3.32, "asymmetry": 0.39}, "C4": {"Vzz_1e21_V_per_m2": -1.79, "asymmetry": 0.25}, "C5": {"Vzz_1e21_V_per_m2": 1.79, "asymmetry": 0.43}, "C6": {"Vzz_1e21_V_per_m2": -2.89, "asymmetry": 0.75}, "C7": {"Vzz_1e21_V_per_m2": -3.74, "asymmetry": 0.6}, "C8": {"Vzz_1e21_V_per_m2": 2.97, "asymmetry": 0.1}, "C9": {"Vzz_1e21_V_per_m2": 3.2, "asymmetry": 0.2}, "C10": {"Vzz_1e21_V_per_m2": -3.69, "asymmetry": 0.6}, "C11": {"Vzz_1e21_V_per_m2": 2.62, "asymmetry": 0.24}, "C12": {"Vzz_1e21_V_per_m2": 2.84, "asymmetry": 0.32}, "H1": {"Vzz_1e21_V_per_m2": 2.74, "asymmetry": 0.21, "isotope": "2H", "quadrupole_coupling_size_MHz": 0.19, "highest_NQR_line_MHz": 0.152}, "H2": {"Vzz_1e21_V_per_m2": 2.97, "asymmetry": 0.05, "isotope": "2H", "quadrupole_coupling_size_MHz": 0.205, "highest_NQR_line_MHz": 0.157}, "H3": {"Vzz_1e21_V_per_m2": 2.98, "asymmetry": 0.05, "isotope": "2H", "quadrupole_coupling_size_MHz": 0.206, "highest_NQR_line_MHz": 0.157}, "H4": {"Vzz_1e21_V_per_m2": 2.84, "asymmetry": 0.06, "isotope": "2H", "quadrupole_coupling_size_MHz": 0.196, "highest_NQR_line_MHz": 0.15}, "H5": {"Vzz_1e21_V_per_m2": 2.75, "asymmetry": 0.08, "isotope": "2H", "quadrupole_coupling_size_MHz": 0.19, "highest_NQR_line_MHz": 0.146}, "H6": {"Vzz_1e21_V_per_m2": 2.9, "asymmetry": 0.1, "isotope": "2H", "quadrupole_coupling_size_MHz": 0.2, "highest_NQR_line_MHz": 0.155}, "H7": {"Vzz_1e21_V_per_m2": 2.74, "asymmetry": 0.07, "isotope": "2H", "quadrupole_coupling_size_MHz": 0.189, "highest_NQR_line_MHz": 0.145}, "H8": {"Vzz_1e21_V_per_m2": 2.8, "asymmetry": 0.07, "isotope": "2H", "quadrupole_coupling_size_MHz": 0.194, "highest_NQR_line_MHz": 0.148}, "O": {"Vzz_1e21_V_per_m2": 13.9, "asymmetry": 0.09, "isotope": "17O", "quadrupole_coupling_size_MHz": 8.58, "highest_NQR_line_MHz": 2.57}, "N1": {"Vzz_1e21_V_per_m2": -6.97, "asymmetry": 0.84, "isotope": "14N", "quadrupole_coupling_size_MHz": 3.44, "highest_NQR_line_MHz": 3.31}, "N2": {"Vzz_1e21_V_per_m2": -7.46, "asymmetry": 0.06, "isotope": "14N", "quadrupole_coupling_size_MHz": 3.69, "highest_NQR_line_MHz": 2.82}, "N3": {"Vzz_1e21_V_per_m2": 8.05, "asymmetry": 0.98, "isotope": "14N", "quadrupole_coupling_size_MHz": 3.98, "highest_NQR_line_MHz": 3.96}, "S": {"Vzz_1e21_V_per_m2": 21.9, "asymmetry": 0.42, "isotope": "33S", "quadrupole_coupling_size_MHz": 36.8, "highest_NQR_line_MHz": 18.9}, "Cl": {"Vzz_1e21_V_per_m2": 34.8, "asymmetry": 0.15, "Vzz_axis": "towards a neighbouring C", "isotope": "35Cl", "quadrupole_coupling_size_MHz": 68.8, "highest_NQR_line_MHz": 34.5}}}, "structure": {"cell": {"a": 8.453, "b": 8.546, "c": 9.136, "alpha": 91.46, "beta": 89, "gamma": 116.31}, "sites": [["C", "2i", 0.0007, 0.3089, 0.2654], ["C", "2i", 0.0395, 0.4301, 0.8344], ["C", "2i", 0.086, 0.606, 0.7943], ["C", "2i", 0.1085, 0.8581, 0.1377], ["C", "2i", 0.1228, 0.87, 0.7296], ["C", "2i", 0.2713, 0.7157, 0.2597], ["C", "2i", 0.2757, 0.8822, 0.7867], ["C", "2i", 0.3157, 0.7764, 0.4028], ["C", "2i", 0.3719, 0.6538, 0.1771], ["C", "2i", 0.4375, 0.289, 0.6176], ["C", "2i", 0.4639, 0.7752, 0.4653], ["C", "2i", 0.482, 0.3509, 0.7603], ["H", "2i", 0.1108, 0.1474, 0.9802], ["H", "2i", 0.0993, 0.9754, 0.6896], ["H", "2i", 0.1369, 0.3654, 0.2976], ["H", "2i", 0.2357, 0.8247, 0.4652], ["H", "2i", 0.3343, 0.6064, 0.066], ["H", "2i", 0.4042, 0.9879, 0.8075], ["H", "2i", 0.403, 0.4011, 0.8216], ["H", "2i", 0.5021, 0.8224, 0.5766], ["O", "2i", 0.2557, 0.7228, 0.8269], ["N", "2i", 0.055, 0.2096, 0.9188], ["N", "2i", 0.1182, 0.7141, 0.1949], ["N", "2i", 0.1461, 0.385, 0.9049], ["S", "2i", 0.2652, 0.0643, 0.1374], ["Cl", "2i", 0.2512, 0.2909, 0.5417]], "relaxed_in": "r²SCAN+rVV10", "starting_structure": "a measured one from the Crystallography Open Database"}, "ground_state": {"method": "r²SCAN+rVV10", "program": "dft", "energy_above_hull_meV_per_atom": 325, "magnetic_order": "none"}, "notes_on_the_results": {"notes": ["By Löwdin's projections, Cl's p orbital along the axis of Vzz holds 1.28 electrons, and the two across it 1.94 each on average. These counts move charge from anions to cations, so they compare only between sites with like neighbours, and to about 0.03 electron. In our tests such counts followed large changes of a gradient, but not always those of about 10%.", "Where the asymmetry is near 1, Vzz's sign and axis say little."]}, "run_times": {"this_property": ["r²SCAN+rVV10 single point with electric field gradients (52 atoms, 80 k-points): 22 s on 16 vCPUs (Intel Xeon).", "r²SCAN+rVV10 single point (52 atoms, 80 k-points): 35 s on 16 vCPUs (Intel Xeon).", "Together these used 15 vCPU-minutes."]}}